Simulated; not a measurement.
{"material": "amorphous Ti₀.₆Si₀.₄O₂ on 4H-SiC", "family": "amorphous insulators on GaN and silicon carbide", "design": {"channel": "4H-SiC", "host": "Ti", "guest": "Si", "share": 0.4, "nitrogen": 0}, "what": "one periodic stack of amorphous Ti₀.₆Si₀.₄O₂ and 4H-SiC(0001), with two interfaces", "formula": "Ti21C120H24O82Si134", "method": "Quenched from the melt with the learned potential PET-MAD, and partly relaxed in r²SCAN with the channel's inner planes held. The barriers use this stack's line-up, HSE06 edges for the channel, and dielectric-dependent PBE0 edges for the vibrating glass. The channel is two mirrored halves, whose backs are capped with hydrogen and face each other across a gap.", "check_against_measurements": {"summary": "Barriers for holes were compared with 18 photoemission values from three groups, mostly of simple oxides on GaN. A change of insulator within one group's values was 0.63 eV off, against 1.03 eV for predicting no change, but among the metal oxides alone it was hardly better than predicting no change. Barriers for electrons failed the same check (1.6 eV off, no better than no change), and oxynitrides, the interface's own dipole and the other properties are unchecked.", "properties": {"barrier for holes": {"bar": "missed, with an error in a change of 0.63 eV, where 0.5 was allowed and predicting no change gives 1.03", "least_change_taken_as_resolved": "0.65 eV"}}, "failed": {"barrier for electrons": "an error in a change of 1.63 eV, against a bar of 0.50 and 1.60 for predicting no change"}}, "caveats": ["The hybrid's gaps of these glasses can miss those of real films by about 2 eV either way. Silica's is 9.9 eV against a measured 8.9 (Afanas'ev and Stesmans, 2000), and MgO's barriers on GaN are 2.3 eV for holes and 0.1 for electrons, against a measured 1.2 and 2.8 (Supardan and colleagues, 2019)."], "caution": "Some of these results are doubtful; see the notes after them.", "quench_ps": 13.8, "barriers_ev": {"electrons": 0.089, "holes": 2.892}, "r2scan_gap_at_one_k_point_ev": 1.702, "largest_force_left_ev_angstrom": 0.125, "structure_from_learned_potential": {"lattice_angstrom": [[9.228, 5.328, 0.0], [-9.228, 5.328, 0.0], [0.0, 0.0, 46.71]], "sites_fractional": [["Si", 0.9904, 0.499, 0.5888], ["Si", 0.1675, 0.8362, 0.5881], ["Si", 0.9918, 0.9948, 0.5885], ["Si", 0.1677, 0.3391, 0.588], ["Si", 0.3301, 0.6662, 0.5867], ["Si", 0.3357, 0.17, 0.5878], ["Si", 0.4956, 0.5035, 0.587], ["Si", 0.6641, 0.8331, 0.5854], ["Si", 0.5018, 0.004, 0.5845], ["Si", 0.6647, 0.3369, 0.5844], ["Si", 0.8292, 0.6659, 0.5855], ["Si", 0.8325, 0.1689, 0.5878], ["C", 0.162, 0.6666, 0.5748], ["C", 0.3321, 0.0016, 0.5732], ["C", 0.1629, 0.1654, 0.5763], ["C", 0.3307, 0.5016, 0.5723], ["C", 0.4976, 0.8337, 0.5733], ["C", 0.4967, 0.3365, 0.5729], ["C", 0.6638, 0.6668, 0.5723], ["C", 0.8318, 0.002, 0.5734], ["C", 0.6687, 0.1703, 0.5722], ["C", 0.8309, 0.5024, 0.5723], ["C", 0.9996, 0.8339, 0.5739], ["C", 0.9988, 0.3357, 0.5746], ["Si", 0.1653, 0.6662, 0.5336], ["Si", 0.3326, 0.0002, 0.5329], ["Si", 0.1657, 0.1662, 0.534], ["Si", 0.3327, 0.5001, 0.5327], ["Si", 0.4995, 0.8329, 0.5327], ["Si", 0.499, 0.334, 0.5328], ["Si", 0.6659, 0.6661, 0.5325], ["Si", 0.8335, 0.0008, 0.533], ["Si", 0.6676, 0.1673, 0.5324], ["Si", 0.8333, 0.5006, 0.5324], ["Si", 0.0003, 0.8337, 0.5332], ["Si", 1.0, 0.334, 0.5336], ["C", 0.1667, 0.5, 0.5194], ["C", 0.3333, 0.8333, 0.5194], ["C", 0.1667, 1.0, 0.5194], ["C", 0.3333, 0.3333, 0.5194], ["C", 0.5, 0.6667, 0.5194], ["C", 0.5, 0.1667, 0.5194], ["C", 0.6667, 0.5, 0.5194], ["C", 0.8333, 0.8333, 0.5194], ["C", 0.6667, 1.0, 0.5194], ["C", 0.8333, 0.3333, 0.5194], ["C", 0.0, 0.6667, 0.5194], ["C", 0.0, 0.1667, 0.5194], ["Si", 0.1667, 0.5, 0.4789], ["Si", 0.3333, 0.8333, 0.4789], ["Si", 0.1667, 1.0, 0.4789], ["Si", 0.3333, 0.3333, 0.4789], ["Si", 0.5, 0.6667, 0.4789], ["Si", 0.5, 0.1667, 0.4789], ["Si", 0.6667, 0.5, 0.4789], ["Si", 0.8333, 0.8333, 0.4789], ["Si", 0.6667, 1.0, 0.4789], ["Si", 0.8333, 0.3333, 0.4789], ["Si", 0.0, 0.6667, 0.4789], ["Si", 0.0, 0.1667, 0.4789], ["C", 0.1667, 0.6667, 0.4654], ["C", 0.3333, 0.0, 0.4654], ["C", 0.1667, 0.1667, 0.4654], ["C", 0.3333, 0.5, 0.4654], ["C", 0.5, 0.8333, 0.4654], ["C", 0.5, 0.3333, 0.4654], ["C", 0.6667, 0.6667, 0.4654], ["C", 0.8333, 0.0, 0.4654], ["C", 0.6667, 0.1667, 0.4654], ["C", 0.8333, 0.5, 0.4654], ["C", 0.0, 0.8333, 0.4654], ["C", 0.0, 0.3333, 0.4654], ["Si", 0.1667, 0.6667, 0.425], ["Si", 0.3333, 0.0, 0.425], ["Si", 0.1667, 0.1667, 0.425], ["Si", 0.3333, 0.5, 0.425], ["Si", 0.5, 0.8333, 0.425], ["Si", 0.5, 0.3333, 0.425], ["Si", 0.6667, 0.6667, 0.425], ["Si", 0.8333, 0.0, 0.425], ["Si", 0.6667, 0.1667, 0.425], ["Si", 0.8333, 0.5, 0.425], ["Si", 0.0, 0.8333, 0.425], ["Si", 0.0, 0.3333, 0.425], ["C", 1.0, 0.5, 0.4116], ["C", 0.1667, 0.8333, 0.4116], ["C", 0.0, 0.0, 0.4116], ["C", 0.1667, 0.3333, 0.4116], ["C", 0.3333, 0.6667, 0.4116], ["C", 0.3333, 0.1667, 0.4116], ["C", 0.5, 0.5, 0.4116], ["C", 0.6667, 0.8333, 0.4116], ["C", 0.5, 1.0, 0.4116], ["C", 0.6667, 0.3333, 0.4116], ["C", 0.8333, 0.6667, 0.4116], ["C", 0.8333, 0.1667, 0.4116], ["Si", 1.0, 0.5, 0.3711], ["Si", 0.1667, 0.8333, 0.3711], ["Si", 0.0, 0.0, 0.3711], ["Si", 0.1667, 0.3333, 0.3711], ["Si", 0.3333, 0.6667, 0.3711], ["Si", 0.3333, 0.1667, 0.3711], ["Si", 0.5, 0.5, 0.3711], ["Si", 0.6667, 0.8333, 0.3711], ["Si", 0.5, 1.0, 0.3711], ["Si", 0.6667, 0.3333, 0.3711], ["Si", 0.8333, 0.6667, 0.3711], ["Si", 0.8333, 0.1667, 0.3711], ["C", 0.1667, 0.6667, 0.3576], ["C", 0.3333, 0.0, 0.3576], ["C", 0.1667, 0.1667, 0.3576], ["C", 0.3333, 0.5, 0.3576], ["C", 0.5, 0.8333, 0.3576], ["C", 0.5, 0.3333, 0.3576], ["C", 0.6667, 0.6667, 0.3576], ["C", 0.8333, 0.0, 0.3576], ["C", 0.6667, 0.1667, 0.3576], ["C", 0.8333, 0.5, 0.3576], ["C", 0.0, 0.8333, 0.3576], ["C", 0.0, 0.3333, 0.3576], ["H", 0.1667, 0.6667, 0.3347], ["H", 0.3333, 0.0, 0.3347], ["H", 0.1667, 0.1667, 0.3347], ["H", 0.3333, 0.5, 0.3347], ["H", 0.5, 0.8333, 0.3347], ["H", 0.5, 0.3333, 0.3347], ["H", 0.6667, 0.6667, 0.3347], ["H", 0.8333, 0.0, 0.3347], ["H", 0.6667, 0.1667, 0.3347], ["H", 0.8333, 0.5, 0.3347], ["H", 0.0, 0.8333, 0.3347], ["H", 0.0, 0.3333, 0.3347], ["Si", 0.9989, 0.5042, 0.9998], ["Si", 0.1635, 0.8348, 0.0002], ["Si", 0.0005, 0.9988, 0.0001], ["Si", 0.1666, 0.3379, 0.9998], ["Si", 0.3308, 0.6708, 0.0003], ["Si", 0.3379, 0.1737, 0.999], ["Si", 0.4998, 0.5023, 0.001], ["Si", 0.6656, 0.8368, 0.0003], ["Si", 0.5014, 0.0009, 0.9986], ["Si", 0.6695, 0.3413, 0.9998], ["Si", 0.8372, 0.6728, 0.0004], ["Si", 0.8365, 0.1667, 0.0001], ["C", 0.1651, 0.669, 0.0137], ["C", 0.3342, 0.0031, 0.0118], ["C", 0.1675, 0.1692, 0.0122], ["C", 0.333, 0.504, 0.0134], ["C", 0.499, 0.835, 0.0137], ["C", 0.5017, 0.3363, 0.014], ["C", 0.6679, 0.67, 0.0129], ["C", 0.8346, 0.0003, 0.0139], ["C", 0.6683, 0.1702, 0.0118], ["C", 0.8347, 0.5047, 0.0138], ["C", 0.001, 0.8364, 0.0146], ["C", 0.9997, 0.3369, 0.0131], ["Si", 0.1662, 0.667, 0.054], ["Si", 0.3337, 0.0006, 0.0532], ["Si", 0.1668, 0.167, 0.0534], ["Si", 0.3331, 0.5007, 0.0539], ["Si", 0.4997, 0.8336, 0.0539], ["Si", 0.5003, 0.3335, 0.054], ["Si", 0.6671, 0.6673, 0.0537], ["Si", 0.8336, 0.9999, 0.054], ["Si", 0.6668, 0.1672, 0.0532], ["Si", 0.8336, 0.5008, 0.054], ["Si", 0.0001, 0.8338, 0.0544], ["Si", 0.9999, 0.3341, 0.0537], ["C", 0.1667, 0.5, 0.0673], ["C", 0.3333, 0.8333, 0.0673], ["C", 0.1667, 1.0, 0.0673], ["C", 0.3333, 0.3333, 0.0673], ["C", 0.5, 0.6667, 0.0673], ["C", 0.5, 0.1667, 0.0673], ["C", 0.6667, 0.5, 0.0673], ["C", 0.8333, 0.8333, 0.0673], ["C", 0.6667, 1.0, 0.0673], ["C", 0.8333, 0.3333, 0.0673], ["C", 0.0, 0.6667, 0.0673], ["C", 0.0, 0.1667, 0.0673], ["Si", 0.1667, 0.5, 0.1078], ["Si", 0.3333, 0.8333, 0.1078], ["Si", 0.1667, 1.0, 0.1078], ["Si", 0.3333, 0.3333, 0.1078], ["Si", 0.5, 0.6667, 0.1078], ["Si", 0.5, 0.1667, 0.1078], ["Si", 0.6667, 0.5, 0.1078], ["Si", 0.8333, 0.8333, 0.1078], ["Si", 0.6667, 1.0, 0.1078], ["Si", 0.8333, 0.3333, 0.1078], ["Si", 0.0, 0.6667, 0.1078], ["Si", 0.0, 0.1667, 0.1078], ["C", 0.1667, 0.6667, 0.1213], ["C", 0.3333, 0.0, 0.1213], ["C", 0.1667, 0.1667, 0.1213], ["C", 0.3333, 0.5, 0.1213], ["C", 0.5, 0.8333, 0.1213], ["C", 0.5, 0.3333, 0.1213], ["C", 0.6667, 0.6667, 0.1213], ["C", 0.8333, 0.0, 0.1213], ["C", 0.6667, 0.1667, 0.1213], ["C", 0.8333, 0.5, 0.1213], ["C", 0.0, 0.8333, 0.1213], ["C", 0.0, 0.3333, 0.1213], ["Si", 0.1667, 0.6667, 0.1617], ["Si", 0.3333, 0.0, 0.1617], ["Si", 0.1667, 0.1667, 0.1617], ["Si", 0.3333, 0.5, 0.1617], ["Si", 0.5, 0.8333, 0.1617], ["Si", 0.5, 0.3333, 0.1617], ["Si", 0.6667, 0.6667, 0.1617], ["Si", 0.8333, 0.0, 0.1617], ["Si", 0.6667, 0.1667, 0.1617], ["Si", 0.8333, 0.5, 0.1617], ["Si", 0.0, 0.8333, 0.1617], ["Si", 0.0, 0.3333, 0.1617], ["C", 1.0, 0.5, 0.1751], ["C", 0.1667, 0.8333, 0.1751], ["C", 0.0, 0.0, 0.1751], ["C", 0.1667, 0.3333, 0.1751], ["C", 0.3333, 0.6667, 0.1751], ["C", 0.3333, 0.1667, 0.1751], ["C", 0.5, 0.5, 0.1751], ["C", 0.6667, 0.8333, 0.1751], ["C", 0.5, 1.0, 0.1751], ["C", 0.6667, 0.3333, 0.1751], ["C", 0.8333, 0.6667, 0.1751], ["C", 0.8333, 0.1667, 0.1751], ["Si", 1.0, 0.5, 0.2156], ["Si", 0.1667, 0.8333, 0.2156], ["Si", 0.0, 0.0, 0.2156], ["Si", 0.1667, 0.3333, 0.2156], ["Si", 0.3333, 0.6667, 0.2156], ["Si", 0.3333, 0.1667, 0.2156], ["Si", 0.5, 0.5, 0.2156], ["Si", 0.6667, 0.8333, 0.2156], ["Si", 0.5, 1.0, 0.2156], ["Si", 0.6667, 0.3333, 0.2156], ["Si", 0.8333, 0.6667, 0.2156], ["Si", 0.8333, 0.1667, 0.2156], ["C", 0.1667, 0.6667, 0.2291], ["C", 0.3333, 0.0, 0.2291], ["C", 0.1667, 0.1667, 0.2291], ["C", 0.3333, 0.5, 0.2291], ["C", 0.5, 0.8333, 0.2291], ["C", 0.5, 0.3333, 0.2291], ["C", 0.6667, 0.6667, 0.2291], ["C", 0.8333, 0.0, 0.2291], ["C", 0.6667, 0.1667, 0.2291], ["C", 0.8333, 0.5, 0.2291], ["C", 0.0, 0.8333, 0.2291], ["C", 0.0, 0.3333, 0.2291], ["H", 0.1667, 0.6667, 0.252], ["H", 0.3333, 0.0, 0.252], ["H", 0.1667, 0.1667, 0.252], ["H", 0.3333, 0.5, 0.252], ["H", 0.5, 0.8333, 0.252], ["H", 0.5, 0.3333, 0.252], ["H", 0.6667, 0.6667, 0.252], ["H", 0.8333, 0.0, 0.252], ["H", 0.6667, 0.1667, 0.252], ["H", 0.8333, 0.5, 0.252], ["H", 0.0, 0.8333, 0.252], ["H", 0.0, 0.3333, 0.252], ["O", 0.3123, 0.3588, 0.92], ["O", 0.8602, 0.1123, 0.7458], ["O", 0.0988, 0.9071, 0.6726], ["Ti", 0.3364, 0.1518, 0.7364], ["Si", 0.9547, 0.8134, 0.7896], ["Ti", 0.8718, 0.0433, 0.9375], ["O", 0.6744, 0.2337, 0.664], ["O", 0.6682, 0.8492, 0.7141], ["Ti", 0.8115, 0.922, 0.7425], ["O", 0.954, 0.4906, 0.6225], ["O", 0.6274, 0.419, 0.871], ["O", 0.6728, 0.8604, 0.8186], ["Si", 0.0905, 0.9662, 0.7038], ["Si", 0.8973, 0.224, 0.7723], ["O", 0.3601, 0.4986, 0.7636], ["O", 0.3164, 0.6804, 0.9651], ["O", 0.5171, 0.0225, 0.6192], ["Ti", 0.7862, 0.463, 0.7768], ["O", 0.2594, 0.2229, 0.7611], ["O", 0.3581, 0.1986, 0.964], ["O", 0.9121, 0.6608, 0.7699], ["O", 0.1579, 0.4991, 0.9215], ["O", 0.4805, 0.7054, 0.6732], ["O", 0.7203, 0.7482, 0.8668], ["Ti", 0.8094, 0.4464, 0.6529], ["O", 0.6366, 0.4449, 0.6679], ["O", 0.9965, 0.5166, 0.9643], ["Si", 0.1622, 0.3514, 0.9307], ["Si", 0.8072, 0.8098, 0.6346], ["Si", 0.5115, 0.4179, 0.6893], ["O", 0.6611, 0.3372, 0.6191], ["O", 0.9556, 0.9564, 0.6234], ["O", 0.7573, 0.437, 0.8145], ["O", 0.4811, 0.5143, 0.6216], ["O", 0.1656, 0.3453, 0.9654], ["O", 0.8545, 0.1518, 0.9657], ["Ti", 0.4584, 0.3567, 0.9395], ["Ti", 0.0658, 0.5666, 0.6879], ["Si", 0.2142, 0.873, 0.657], ["O", 0.8494, 0.3435, 0.7645], ["O", 0.0229, 0.1991, 0.92], ["O", 0.9938, 0.9753, 0.9646], ["Ti", 0.1315, 0.7691, 0.7528], ["O", 0.4418, 0.0826, 0.7554], ["Si", 0.7123, 0.7449, 0.8321], ["O", 0.9956, 0.6797, 0.9246], ["O", 0.4524, 0.2306, 0.828], ["O", 0.9798, 0.1706, 0.6773], ["O", 0.8585, 0.6879, 0.9652], ["O", 0.6648, 0.531, 0.9223], ["O", 0.8677, 0.7706, 0.8197], ["O", 0.0709, 0.6224, 0.7253], ["O", 0.4741, 0.306, 0.7158], ["Ti", 0.8186, 0.1716, 0.6619], ["O", 0.6763, 0.8259, 0.6202], ["O", 0.3813, 0.0033, 0.6657], ["O", 0.2345, 0.7472, 0.6728], ["Ti", 0.4612, 0.0818, 0.845], ["O", 0.6143, 0.4396, 0.7653], ["O", 0.914, 0.3764, 0.6761], ["O", 0.5877, 0.5789, 0.8236], ["O", 0.3623, 0.1752, 0.6224], ["O", 0.1852, 0.9317, 0.7281], ["Ti", 0.1692, 0.6579, 0.9387], ["O", 0.315, 0.9907, 0.8716], ["Ti", 0.8188, 0.5051, 0.9382], ["O", 0.5064, 0.9879, 0.9639], ["Ti", 0.1581, 0.302, 0.6899], ["Si", 0.4548, 0.9373, 0.7519], ["O", 0.8353, 0.1689, 0.623], ["O", 0.1975, 0.1407, 0.7048], ["O", 0.6515, 0.9943, 0.6701], ["O", 0.9327, 0.9071, 0.7161], ["Ti", 0.3336, 0.5185, 0.6435], ["Ti", 0.3171, 0.0003, 0.9102], ["O", 0.923, 0.9272, 0.7736], ["O", 0.8022, 0.1319, 0.8002], ["O", 0.3051, 0.7937, 0.7619], ["O", 0.7005, 0.0014, 0.9195], ["Si", 0.0019, 0.832, 0.9431], ["O", 0.3317, 0.6615, 0.6216], ["O", 0.9408, 0.6138, 0.672], ["O", 0.8183, 0.6729, 0.6209], ["O", 0.8651, 0.8469, 0.9228], ["O", 0.1884, 0.4785, 0.6746], ["O", 0.1248, 0.8652, 0.7875], ["O", 0.6135, 0.1697, 0.8695], ["O", 0.6617, 0.8481, 0.9654], ["Ti", 0.6923, 0.7058, 0.9051], ["O", 0.5391, 0.7162, 0.9157], ["O", 0.1434, 0.9572, 0.9216], ["O", 0.4912, 0.4925, 0.9663], ["O", 0.1386, 0.8233, 0.9653], ["O", 0.5868, 0.9403, 0.77], ["Si", 0.6318, 0.2961, 0.8915], ["O", 0.6676, 0.7273, 0.761], ["Ti", 0.5144, 0.1628, 0.6402], ["Ti", 0.5462, 0.5552, 0.7515], ["Si", 0.2095, 0.3465, 0.7588], ["O", 0.5237, 0.9938, 0.8205], ["O", 0.576, 0.5772, 0.7076], ["Si", 0.6296, 0.7349, 0.6893], ["O", 0.0718, 0.308, 0.7793], ["O", 0.464, 0.9177, 0.7176], ["O", 0.155, 0.3508, 0.7265], ["O", 0.6813, 0.3717, 0.9649], ["O", 0.1778, 0.8474, 0.6233], ["O", 0.4852, 0.216, 0.9126], ["O", 0.7637, 0.7745, 0.6678], ["Si", 0.6481, 0.9816, 0.803], ["Ti", 0.4678, 0.8809, 0.6807], ["O", 0.1888, 0.3643, 0.6227], ["Ti", 0.5396, 0.8682, 0.9381], ["Ti", 0.5978, 0.4178, 0.8329], ["O", 0.7798, 0.3695, 0.9103], ["O", 0.3612, 0.3854, 0.6739], ["O", 0.3306, 0.8365, 0.9205]]}, "structure_after_r2scan": {"lattice_angstrom": [[9.228, 5.328, 0.0], [-9.228, 5.328, 0.0], [0.0, 0.0, 46.71]], "sites_fractional": [["Si", 0.9919, 0.4959, 0.5882], ["Si", 0.1689, 0.8337, 0.5876], ["Si", 0.9931, 0.9922, 0.5883], ["Si", 0.1679, 0.3359, 0.5877], ["Si", 0.3312, 0.6638, 0.5869], ["Si", 0.3362, 0.167, 0.5877], ["Si", 0.4967, 0.5003, 0.587], ["Si", 0.6652, 0.8308, 0.5854], ["Si", 0.5027, 0.0034, 0.5851], ["Si", 0.6662, 0.3338, 0.5842], ["Si", 0.8303, 0.6636, 0.5851], ["Si", 0.834, 0.1649, 0.5869], ["C", 0.1633, 0.6642, 0.5749], ["C", 0.3328, 0.9996, 0.5732], ["C", 0.1639, 0.1633, 0.5763], ["C", 0.3318, 0.4994, 0.5725], ["C", 0.4985, 0.8326, 0.5739], ["C", 0.498, 0.3339, 0.573], ["C", 0.6641, 0.6643, 0.5723], ["C", 0.8325, 0.9987, 0.5731], ["C", 0.6698, 0.1678, 0.5722], ["C", 0.832, 0.5, 0.5723], ["C", 0.0011, 0.8317, 0.5737], ["C", 0.9999, 0.3333, 0.5743], ["Si", 0.1656, 0.6657, 0.5335], ["Si", 0.3329, 0.9999, 0.5329], ["Si", 0.1658, 0.1657, 0.5339], ["Si", 0.3329, 0.4998, 0.5327], ["Si", 0.4996, 0.8329, 0.5329], ["Si", 0.4992, 0.3336, 0.5328], ["Si", 0.6657, 0.6656, 0.5325], ["Si", 0.8335, 0.0001, 0.5329], ["Si", 0.6677, 0.1668, 0.5323], ["Si", 0.8333, 0.5002, 0.5324], ["Si", 0.0006, 0.8334, 0.5331], ["Si", 0.0002, 0.3336, 0.5334], ["C", 0.1667, 0.5, 0.5194], ["C", 0.3333, 0.8333, 0.5194], ["C", 0.1667, 1.0, 0.5194], ["C", 0.3333, 0.3333, 0.5194], ["C", 0.5, 0.6667, 0.5194], ["C", 0.5, 0.1667, 0.5194], ["C", 0.6667, 0.5, 0.5194], ["C", 0.8333, 0.8333, 0.5194], ["C", 0.6667, 1.0, 0.5194], ["C", 0.8333, 0.3333, 0.5194], ["C", 0.0, 0.6667, 0.5194], ["C", 0.0, 0.1667, 0.5194], ["Si", 0.1667, 0.5, 0.4789], ["Si", 0.3333, 0.8333, 0.4789], ["Si", 0.1667, 1.0, 0.4789], ["Si", 0.3333, 0.3333, 0.4789], ["Si", 0.5, 0.6667, 0.4789], ["Si", 0.5, 0.1667, 0.4789], ["Si", 0.6667, 0.5, 0.4789], ["Si", 0.8333, 0.8333, 0.4789], ["Si", 0.6667, 1.0, 0.4789], ["Si", 0.8333, 0.3333, 0.4789], ["Si", 0.0, 0.6667, 0.4789], ["Si", 0.0, 0.1667, 0.4789], ["C", 0.1667, 0.6667, 0.4654], ["C", 0.3333, 0.0, 0.4654], ["C", 0.1667, 0.1667, 0.4654], ["C", 0.3333, 0.5, 0.4654], ["C", 0.5, 0.8333, 0.4654], ["C", 0.5, 0.3333, 0.4654], ["C", 0.6667, 0.6667, 0.4654], ["C", 0.8333, 0.0, 0.4654], ["C", 0.6667, 0.1667, 0.4654], ["C", 0.8333, 0.5, 0.4654], ["C", 0.0, 0.8333, 0.4654], ["C", 0.0, 0.3333, 0.4654], ["Si", 0.1667, 0.6667, 0.425], ["Si", 0.3333, 0.0, 0.425], ["Si", 0.1667, 0.1667, 0.425], ["Si", 0.3333, 0.5, 0.425], ["Si", 0.5, 0.8333, 0.425], ["Si", 0.5, 0.3333, 0.425], ["Si", 0.6667, 0.6667, 0.425], ["Si", 0.8333, 0.0, 0.425], ["Si", 0.6667, 0.1667, 0.425], ["Si", 0.8333, 0.5, 0.425], ["Si", 0.0, 0.8333, 0.425], ["Si", 0.0, 0.3333, 0.425], ["C", 1.0, 0.5, 0.4116], ["C", 0.1667, 0.8333, 0.4116], ["C", 0.0, 0.0, 0.4116], ["C", 0.1667, 0.3333, 0.4116], ["C", 0.3333, 0.6667, 0.4116], ["C", 0.3333, 0.1667, 0.4116], ["C", 0.5, 0.5, 0.4116], ["C", 0.6667, 0.8333, 0.4116], ["C", 0.5, 1.0, 0.4116], ["C", 0.6667, 0.3333, 0.4116], ["C", 0.8333, 0.6667, 0.4116], ["C", 0.8333, 0.1667, 0.4116], ["Si", 1.0, 0.5, 0.3711], ["Si", 0.1667, 0.8333, 0.3711], ["Si", 0.0, 0.0, 0.3711], ["Si", 0.1667, 0.3333, 0.3711], ["Si", 0.3333, 0.6667, 0.3711], ["Si", 0.3333, 0.1667, 0.3711], ["Si", 0.5, 0.5, 0.3711], ["Si", 0.6667, 0.8333, 0.3711], ["Si", 0.5, 1.0, 0.3711], ["Si", 0.6667, 0.3333, 0.3711], ["Si", 0.8333, 0.6667, 0.3711], ["Si", 0.8333, 0.1667, 0.3711], ["C", 0.1667, 0.6667, 0.3576], ["C", 0.3333, 0.0, 0.3576], ["C", 0.1667, 0.1667, 0.3576], ["C", 0.3333, 0.5, 0.3576], ["C", 0.5, 0.8333, 0.3576], ["C", 0.5, 0.3333, 0.3576], ["C", 0.6667, 0.6667, 0.3576], ["C", 0.8333, 0.0, 0.3576], ["C", 0.6667, 0.1667, 0.3576], ["C", 0.8333, 0.5, 0.3576], ["C", 0.0, 0.8333, 0.3576], ["C", 0.0, 0.3333, 0.3576], ["H", 0.1667, 0.6667, 0.3347], ["H", 0.3333, 0.0, 0.3347], ["H", 0.1667, 0.1667, 0.3347], ["H", 0.3333, 0.5, 0.3347], ["H", 0.5, 0.8333, 0.3347], ["H", 0.5, 0.3333, 0.3347], ["H", 0.6667, 0.6667, 0.3347], ["H", 0.8333, 0.0, 0.3347], ["H", 0.6667, 0.1667, 0.3347], ["H", 0.8333, 0.5, 0.3347], ["H", 0.0, 0.8333, 0.3347], ["H", 0.0, 0.3333, 0.3347], ["Si", 0.9988, 0.5014, 0.0], ["Si", 0.1639, 0.8329, 0.0004], ["Si", 0.0008, 0.997, 0.0002], ["Si", 0.1672, 0.3358, 0.9999], ["Si", 0.3309, 0.6684, 0.0005], ["Si", 0.3383, 0.1717, 0.9992], ["Si", 0.5, 0.5004, 0.001], ["Si", 0.666, 0.8345, 0.0006], ["Si", 0.5018, 0.9987, 0.9983], ["Si", 0.6692, 0.3393, 0.0001], ["Si", 0.8374, 0.6707, 0.0005], ["Si", 0.8372, 0.1647, 1.0], ["C", 0.1652, 0.6673, 0.0138], ["C", 0.3347, 0.0012, 0.0117], ["C", 0.1678, 0.1676, 0.0122], ["C", 0.3333, 0.502, 0.0134], ["C", 0.4993, 0.8333, 0.0136], ["C", 0.5018, 0.3348, 0.0142], ["C", 0.6682, 0.668, 0.0129], ["C", 0.8349, 0.9986, 0.0139], ["C", 0.6687, 0.1684, 0.0116], ["C", 0.8348, 0.5028, 0.0138], ["C", 0.0013, 0.8347, 0.0146], ["C", 0.0004, 0.3349, 0.0131], ["Si", 0.1661, 0.6666, 0.054], ["Si", 0.3337, 0.0002, 0.0531], ["Si", 0.1668, 0.1666, 0.0534], ["Si", 0.3332, 0.5004, 0.0538], ["Si", 0.4996, 0.8333, 0.0539], ["Si", 0.5002, 0.3333, 0.0541], ["Si", 0.667, 0.6669, 0.0538], ["Si", 0.8337, 0.9995, 0.054], ["Si", 0.6669, 0.1668, 0.0531], ["Si", 0.8336, 0.5005, 0.054], ["Si", 0.0001, 0.8335, 0.0544], ["Si", 0.9999, 0.3337, 0.0537], ["C", 0.1667, 0.5, 0.0673], ["C", 0.3333, 0.8333, 0.0673], ["C", 0.1667, 1.0, 0.0673], ["C", 0.3333, 0.3333, 0.0673], ["C", 0.5, 0.6667, 0.0673], ["C", 0.5, 0.1667, 0.0673], ["C", 0.6667, 0.5, 0.0673], ["C", 0.8333, 0.8333, 0.0673], ["C", 0.6667, 1.0, 0.0673], ["C", 0.8333, 0.3333, 0.0673], ["C", 0.0, 0.6667, 0.0673], ["C", 0.0, 0.1667, 0.0673], ["Si", 0.1667, 0.5, 0.1078], ["Si", 0.3333, 0.8333, 0.1078], ["Si", 0.1667, 1.0, 0.1078], ["Si", 0.3333, 0.3333, 0.1078], ["Si", 0.5, 0.6667, 0.1078], ["Si", 0.5, 0.1667, 0.1078], ["Si", 0.6667, 0.5, 0.1078], ["Si", 0.8333, 0.8333, 0.1078], ["Si", 0.6667, 1.0, 0.1078], ["Si", 0.8333, 0.3333, 0.1078], ["Si", 0.0, 0.6667, 0.1078], ["Si", 0.0, 0.1667, 0.1078], ["C", 0.1667, 0.6667, 0.1213], ["C", 0.3333, 0.0, 0.1213], ["C", 0.1667, 0.1667, 0.1213], ["C", 0.3333, 0.5, 0.1213], ["C", 0.5, 0.8333, 0.1213], ["C", 0.5, 0.3333, 0.1213], ["C", 0.6667, 0.6667, 0.1213], ["C", 0.8333, 0.0, 0.1213], ["C", 0.6667, 0.1667, 0.1213], ["C", 0.8333, 0.5, 0.1213], ["C", 0.0, 0.8333, 0.1213], ["C", 0.0, 0.3333, 0.1213], ["Si", 0.1667, 0.6667, 0.1617], ["Si", 0.3333, 0.0, 0.1617], ["Si", 0.1667, 0.1667, 0.1617], ["Si", 0.3333, 0.5, 0.1617], ["Si", 0.5, 0.8333, 0.1617], ["Si", 0.5, 0.3333, 0.1617], ["Si", 0.6667, 0.6667, 0.1617], ["Si", 0.8333, 0.0, 0.1617], ["Si", 0.6667, 0.1667, 0.1617], ["Si", 0.8333, 0.5, 0.1617], ["Si", 0.0, 0.8333, 0.1617], ["Si", 0.0, 0.3333, 0.1617], ["C", 1.0, 0.5, 0.1751], ["C", 0.1667, 0.8333, 0.1751], ["C", 0.0, 0.0, 0.1751], ["C", 0.1667, 0.3333, 0.1751], ["C", 0.3333, 0.6667, 0.1751], ["C", 0.3333, 0.1667, 0.1751], ["C", 0.5, 0.5, 0.1751], ["C", 0.6667, 0.8333, 0.1751], ["C", 0.5, 1.0, 0.1751], ["C", 0.6667, 0.3333, 0.1751], ["C", 0.8333, 0.6667, 0.1751], ["C", 0.8333, 0.1667, 0.1751], ["Si", 1.0, 0.5, 0.2156], ["Si", 0.1667, 0.8333, 0.2156], ["Si", 0.0, 0.0, 0.2156], ["Si", 0.1667, 0.3333, 0.2156], ["Si", 0.3333, 0.6667, 0.2156], ["Si", 0.3333, 0.1667, 0.2156], ["Si", 0.5, 0.5, 0.2156], ["Si", 0.6667, 0.8333, 0.2156], ["Si", 0.5, 1.0, 0.2156], ["Si", 0.6667, 0.3333, 0.2156], ["Si", 0.8333, 0.6667, 0.2156], ["Si", 0.8333, 0.1667, 0.2156], ["C", 0.1667, 0.6667, 0.2291], ["C", 0.3333, 0.0, 0.2291], ["C", 0.1667, 0.1667, 0.2291], ["C", 0.3333, 0.5, 0.2291], ["C", 0.5, 0.8333, 0.2291], ["C", 0.5, 0.3333, 0.2291], ["C", 0.6667, 0.6667, 0.2291], ["C", 0.8333, 0.0, 0.2291], ["C", 0.6667, 0.1667, 0.2291], ["C", 0.8333, 0.5, 0.2291], ["C", 0.0, 0.8333, 0.2291], ["C", 0.0, 0.3333, 0.2291], ["H", 0.1667, 0.6667, 0.252], ["H", 0.3333, 0.0, 0.252], ["H", 0.1667, 0.1667, 0.252], ["H", 0.3333, 0.5, 0.252], ["H", 0.5, 0.8333, 0.252], ["H", 0.5, 0.3333, 0.252], ["H", 0.6667, 0.6667, 0.252], ["H", 0.8333, 0.0, 0.252], ["H", 0.6667, 0.1667, 0.252], ["H", 0.8333, 0.5, 0.252], ["H", 0.0, 0.8333, 0.252], ["H", 0.0, 0.3333, 0.252], ["O", 0.3171, 0.3544, 0.9203], ["O", 0.8673, 0.0829, 0.7471], ["O", 0.0992, 0.8884, 0.6725], ["Ti", 0.3363, 0.1268, 0.7371], ["Si", 0.9581, 0.7845, 0.791], ["Ti", 0.8764, 0.0405, 0.9377], ["O", 0.6877, 0.2138, 0.6623], ["O", 0.6718, 0.8292, 0.7145], ["Ti", 0.8123, 0.8905, 0.7429], ["O", 0.9577, 0.4826, 0.6225], ["O", 0.637, 0.3987, 0.8713], ["O", 0.6754, 0.8268, 0.8174], ["Si", 0.0946, 0.9449, 0.7041], ["Si", 0.904, 0.1934, 0.7738], ["O", 0.3697, 0.46, 0.7644], ["O", 0.3162, 0.6757, 0.9653], ["O", 0.5173, 0.0281, 0.6197], ["Ti", 0.7976, 0.4347, 0.7788], ["O", 0.2521, 0.1823, 0.7628], ["O", 0.3604, 0.1951, 0.9642], ["O", 0.9201, 0.6329, 0.7716], ["O", 0.1601, 0.4938, 0.9215], ["O", 0.4823, 0.6905, 0.6732], ["O", 0.7195, 0.7281, 0.8674], ["Ti", 0.8165, 0.4235, 0.6521], ["O", 0.6056, 0.3799, 0.6674], ["O", 0.9943, 0.5109, 0.9645], ["Si", 0.1667, 0.3474, 0.9308], ["Si", 0.8104, 0.8057, 0.6341], ["Si", 0.503, 0.3953, 0.6893], ["O", 0.6649, 0.3314, 0.6191], ["O", 0.9578, 0.9533, 0.6233], ["O", 0.7746, 0.4113, 0.8165], ["O", 0.4808, 0.5057, 0.6219], ["O", 0.1674, 0.3428, 0.9653], ["O", 0.8562, 0.1482, 0.9656], ["Ti", 0.4634, 0.3527, 0.9401], ["Ti", 0.068, 0.5514, 0.6876], ["Si", 0.2186, 0.8624, 0.6565], ["O", 0.8606, 0.3159, 0.7657], ["O", 0.0273, 0.1947, 0.9199], ["O", 0.9946, 0.9725, 0.9646], ["Ti", 0.1357, 0.7462, 0.7533], ["O", 0.4475, 0.0598, 0.7545], ["Si", 0.7165, 0.7164, 0.8328], ["O", 0.9966, 0.6738, 0.9246], ["O", 0.4671, 0.2039, 0.8281], ["O", 0.9868, 0.1518, 0.6771], ["O", 0.8595, 0.6837, 0.9652], ["O", 0.6673, 0.5244, 0.922], ["O", 0.8743, 0.7428, 0.8214], ["O", 0.0722, 0.6018, 0.7253], ["O", 0.4679, 0.3073, 0.72], ["Ti", 0.8252, 0.1513, 0.6606], ["O", 0.6783, 0.8216, 0.6203], ["O", 0.3843, 0.9916, 0.6663], ["O", 0.2322, 0.7314, 0.6717], ["Ti", 0.4724, 0.058, 0.8467], ["O", 0.6233, 0.4039, 0.7679], ["O", 0.9244, 0.3593, 0.6747], ["O", 0.5966, 0.5498, 0.8241], ["O", 0.3634, 0.1712, 0.6224], ["O", 0.19, 0.9088, 0.7281], ["Ti", 0.171, 0.6528, 0.9388], ["O", 0.3208, 0.9757, 0.872], ["Ti", 0.8229, 0.4992, 0.939], ["O", 0.5072, 0.9831, 0.9636], ["Ti", 0.16, 0.286, 0.6909], ["Si", 0.4595, 0.9131, 0.7514], ["O", 0.8414, 0.1596, 0.6221], ["O", 0.2037, 0.1193, 0.7053], ["O", 0.6555, 0.9755, 0.6701], ["O", 0.9373, 0.8815, 0.7169], ["Ti", 0.3322, 0.508, 0.6431], ["Ti", 0.3198, 0.9918, 0.9104], ["O", 0.9166, 0.8906, 0.7748], ["O", 0.8055, 0.1014, 0.8012], ["O", 0.3095, 0.7704, 0.7616], ["O", 0.7036, 0.994, 0.9195], ["Si", 0.0035, 0.8271, 0.9432], ["O", 0.3326, 0.6538, 0.622], ["O", 0.929, 0.5874, 0.6736], ["O", 0.8209, 0.6695, 0.6205], ["O", 0.8682, 0.8424, 0.9229], ["O", 0.1927, 0.4652, 0.6766], ["O", 0.1298, 0.8439, 0.7876], ["O", 0.6212, 0.1485, 0.872], ["O", 0.6637, 0.8434, 0.9655], ["Ti", 0.6936, 0.6987, 0.9061], ["O", 0.5394, 0.7087, 0.9163], ["O", 0.1465, 0.9519, 0.9215], ["O", 0.4933, 0.4899, 0.9662], ["O", 0.1392, 0.8191, 0.9654], ["O", 0.589, 0.9145, 0.7703], ["Si", 0.6373, 0.2782, 0.893], ["O", 0.6696, 0.684, 0.7576], ["Ti", 0.5163, 0.1695, 0.6416], ["Ti", 0.5498, 0.508, 0.7498], ["Si", 0.2128, 0.3142, 0.7602], ["O", 0.5304, 0.9635, 0.8225], ["O", 0.5848, 0.5593, 0.7047], ["Si", 0.6328, 0.7193, 0.6888], ["O", 0.0781, 0.2775, 0.7815], ["O", 0.4672, 0.8934, 0.7171], ["O", 0.1568, 0.3233, 0.7283], ["O", 0.6784, 0.3685, 0.9651], ["O", 0.1819, 0.8419, 0.6229], ["O", 0.4887, 0.2045, 0.9132], ["O", 0.7677, 0.7659, 0.6673], ["Si", 0.6508, 0.9512, 0.8036], ["Ti", 0.4713, 0.8669, 0.6796], ["O", 0.1864, 0.3581, 0.6226], ["Ti", 0.5436, 0.8629, 0.9384], ["Ti", 0.6107, 0.3912, 0.8332], ["O", 0.7836, 0.358, 0.9122], ["O", 0.3547, 0.3648, 0.6739], ["O", 0.3297, 0.8274, 0.9206]]}, "definitions": "The barrier for holes is the channel's valence edge less the insulator's, and that for electrons is the insulator's conduction edge less the channel's. By our own rule, the glass's valence edge passes over one filled level for every 20 anions, which in oxides usually puts it 0.2 to 0.7 eV under the highest, and with nitrogen can put it further. Its conduction edge passes over up to as many empty levels that are spread over fewer than ten atoms.", "notes_on_the_results": {"known_limit": "Against 12 measured cases on GaN and SiC, ten of this method's conduction edges were within about 0.8 eV, as often high as low. MgO's was about 3 eV too low, and that of an oxide of Al and Ti 1.5 eV too high. So a change in the barrier for electrons between insulators was no better than predicting none. "}, "run_times": ["r²SCAN and HSE06 on the channel's crystal (8 atoms): 8 s on 16 vCPUs (Intel Xeon).", "melt, quench and vibrations of the glass with PET-MAD, 6 runs (105 atoms): 3,016 to 3,149 s each on 4 vCPUs (AMD EPYC).", "r²SCAN relaxation of the glass in the DFT code, 6 runs (105 atoms): 225 to 812 s each on 16 vCPUs (AMD EPYC, Intel Xeon).", "levels of the glass in the DFT code, once with HSE06 and twice with dielectric-dependent PBE0, 6 runs (105 atoms): 251 to 456 s each on 16 vCPUs (AMD EPYC, Intel Xeon).", "melt and quench of the insulator on the channel with PET-MAD, 10 runs (285 atoms): 754 to 2,300 s each on 16 vCPUs (AMD EPYC, Intel Xeon).", "r²SCAN relaxation of the stack in the DFT code, 10 runs (381 atoms): 159 to 376 s each on 16 vCPUs (AMD EPYC, Intel Xeon)."]}